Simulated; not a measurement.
{"formula": "Cu2ZnSiSe2S2", "space_group": "C2", "property": "band gap", "method": {"name": "HSE06, without phonons or spin–orbit coupling, but for the values that name the coupling", "program": "dft", "known_error": "In our tests on 80 compounds of Cu or Ag, HSE06 missed the measured gap by 0.35 eV on average, and was usually too narrow."}, "structure": {"cell": {"a": 12.006, "b": 5.363, "c": 5.373, "beta": 116.04}, "sites": [["Cu", "4c", 0.2502, 0, 0.2811], ["Zn", "2a", 0, 0.4911, 0], ["Si", "2b", 0, 0.0148, 0.5], ["Se", "4c", 0.1277, 0.7682, 0.8631], ["S", "4c", 0.1204, 0.2381, 0.3859]], "relaxed_in": "r²SCAN", "starting_structure": "a calculated one from the Open Quantum Materials Database"}, "values": {"band_gap_eV": 2.06, "gap_type": "direct", "valence_top_at": "Γ", "conduction_bottom_at": "Γ", "least_direct_gap_eV": 2.06, "band_gap_with_spin_orbit_eV": 2.05}, "ground_state": {"method": "r²SCAN", "program": "dft", "energy_above_hull_meV_per_atom": 10, "band_gap_eV": 1.24, "magnetic_order": "none"}, "notes_on_the_results": {"notes": ["The gap with spin–orbit coupling is HSE06's, less the 0.01 eV that the coupling takes from the gap in r²SCAN on this structure."]}, "run_times": {"this_property": ["HSE06 single point with band energies (8 atoms, 5×5×5 k-mesh, bands at 2 k-points): 45 s on 16 vCPUs (Intel Xeon).", "r²SCAN+SOC single point with band energies (8 atoms, 60 k-points, with a search for the band edges over many further k-points): 23 s on 16 vCPUs (Intel Xeon).", "Together these used 18 vCPU-minutes.", "Of these, the runs added for a study of the band edges with spin–orbit coupling (methods run: r²SCAN+SOC) used 6.1 vCPU-minutes.", "A calculation may also rest on runs that weren't added for it."]}}